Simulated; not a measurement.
{"title": "Next cycle's ligand exchange, on α-cristobalite SiO₂(101) with 4.9 single silanols per nm²: first SiCl₄ binds at O–H and loses Cl as HCl; then H₂O replaces the grafted group's Cl with OH, releasing HCl (three times); and in this step Ti(OMe)₄ monomer binds at the grafted group's O–H and loses OMe as MeOH", "sort": "next cycle's ligand exchange", "process": "Steps of this sort occur in a precursor's half-cycle of atomic layer deposition. These molecules and this surface are one of many combinations that were calculated for comparison, and need not be a working process.", "equation": "Si–O–H* + Ti(OMe)₄ → Si–O–Ti(OMe)₃* + MeOH", "notation": "A star marks what is bound to the surface. The atoms before a grafted atom count the surface's hydrogens that its ligands have taken, and it may be bonded to more. OMe is methoxo. Ti(OMe)₄ arrives as a monomer. Such compounds can form dimers or chains, and the energies leave out what it takes to part those.", "surface": "α-cristobalite SiO₂(101) with 4.9 single silanols per nm², carrying the product of O–H* + SiCl₄ → O–SiCl₃* + HCl, and then of O–SiCl₃* + H₂O → O–SiCl₂(OH)* + HCl, and then of O–SiCl₂(OH)* + H₂O → O–SiCl(OH)₂* + HCl, and then of O–SiCl(OH)₂* + H₂O → O–Si(OH)₃* + HCl. Its Si atom is bonded to one O of the face's own", "molecules": ["SiCl₄, silicon tetrachloride", "H₂O, water", "Ti(OMe)₄, tetramethoxotitanium", "MeOH, methanol"], "series": [{"series": "on α-cristobalite SiO₂(101) with 4.9 single silanols per nm²: first SiCl₄ binds at O–H and loses Cl as HCl; then H₂O replaces the grafted group's Cl with OH, releasing HCl (three times); and in this step TiL₄ binds at the grafted group's O–H and loses L as HL", "what_changes": "the ligand L", "here": "OMe (monomer)"}, {"series": "on α-cristobalite SiO₂(101) with 4.9 single silanols per nm², at a grafted M–OH: Ti(OMe)₄ monomer binds at O–H and loses OMe as MeOH", "what_changes": "the hydroxide or amide that is grafted beneath", "here": "Si(OH)₃"}], "method": {"slab": "The slab was cut from the bulk crystal, with two sheets of tetrahedra. Its lowest layers are held at the bulk's places, and their cut bonds are capped with H. Its top was annealed with the learned potential PET-MAD-S 1.6, and r²SCAN+rVV10 then chose among several forms. The cell has r²SCAN+rVV10's own lattice constants. For this record DFT relaxed all but the 40 held atoms of the slab's 118 (Si₃₃H₁₈O₆₇), in a periodic cell of 12.86 by 12.86 Å at 99° (1.63 nm²) that is 27.5 Å high. Any DFT that went into making the slab beforehand, as for its lattice constants, was done in our DFT code, another plane-wave PAW code.", "dft": "Plane-wave PAW DFT in VASP 6.6.1, with a cutoff of 500 eV, the Γ point alone, Gaussian smearing of 0.01 eV and a dipole correction. Each gas is one molecule in a box, at the same cutoff. The PAW datasets are VASP's C_GW_new, H_GW, O_GW_new, Si and Ti_sv_GW, whose projectors are applied in real space on slabs. Structures were converged on r²SCAN+rVV10's own forces, to 0.03 eV/Å unless a doubt says otherwise, by our optimiser, in which a learned potential only chooses the next point. Each energy is then a single point from a fresh start, with its total moment held at a whole number. Where a closed shell on a slab had orbitals that polarise easily, or a narrow gap, a start with opposed moments was tried too, and a triplet if that won, if the gap was narrow or, in r²SCAN+rVV10, if one atom had filled and empty levels close together. A molecule with a small gap was tried at other total moments. Other methods began from r²SCAN+rVV10's moments, and on a slab kept an open shell's total. The lowest state is given, and that search can miss a lower one. The values in HSE06-D3(BJ), rev-vdW-DF2 and RPBE are such single points on r²SCAN+rVV10's structures, and not those methods' own minima or saddles. RPBE has no dispersion term, so can put a state that dispersion binds, as it does a large adsorbed molecule, far too high. Short launches in RPBE start each run, seed its spins, and print the charges of r²SCAN+rVV10's orbitals, which they then hold still. Their energies and forces, of which VASP can warn, aren't used.", "search": "Paths were searched with the potential PET-MAD (PET-MAD-S 1.6, learned from r²SCAN without spin), with D3(BJ) added. From 8 choices of reacting atoms it relaxed 224 poses with the bonds half made, tried to climb from 32 of them to saddles, and drove the bonds from 20 other starts, and found 34 paths, repeats included. The choices were of these sorts: at an OH bonded to one Si, with that group's own hydrogen; at an OH bonded to one Si, with the proton of a neighbour, an OH bonded to one Si. A second learned potential made 192 further searches for saddles and relaxed 200 poses of the adsorbed gas. The path that is given began as the second potential's proposal. 9 of the lowest paths were then tried in DFT. The record gives one that runs downhill from the gas if there is one, and otherwise the lowest, preferring those without side reactions. Each saddle has a negative curvature in DFT, and was followed down on both sides. A lower path, or another reaction altogether, may exist. Any barrier between the gas and the path's start wasn't searched for in DFT.", "clusters": "A value “on a cluster” is the slab's in HSE06-D3(BJ), plus the named method's less HSE06-D3(BJ)'s on C4H20O6Si2Ti, which is cut from each structure around the reacting atoms, with H on its 6 cut bonds. A gas is its own cluster. Those runs are PySCF's, all-electron and scalar-relativistic (X2C), with density fitting and no counterpoise correction. The functionals are in x2c-TZVPPall with added diffuse functions, and the VV10 and rVV10 terms are evaluated on densities that were converged without them. Whatever the cluster leaves out, such as most of a molecule's binding by dispersion, stays the hybrid's. As a test of the cut, the change from r²SCAN+rVV10 to HSE06-D3(BJ) in the barrier differs by 0.11 eV between cluster and slab, or 40% of that value. In six other cases, ωB97M-V's values on a cluster lay a mean 0.07 eV (6%) from its values on the whole slab in our DFT code, mostly binding more, and 0.19 eV (25%) for one adsorption.", "zero_point_terms": "They are harmonic, from the vibrations of 12 atoms at and around the reacting bonds, with all the others held. Each is for r²SCAN+rVV10's own states, and needn't suit a method whose value is between others. None is given for a value whose free molecule isn't wholly among those atoms. DFT's are from central differences of 0.03 Å, which soften the turning of an X–H, so that a free H₂'s or HF's reads up to about 200i cm⁻¹. "}, "known_errors": ["This sort of step missed our check against measurements. Against 4 measured apparent activation energies, of silanes with silica's OH and of water with Al–CH₃, with zero-point terms added, r²SCAN+rVV10 was off by 0.27 eV on average (31% of their mean size), and too low in 2. On the same structures the error was 0.26 eV (30%) in HSE06-D3(BJ), 0.28 eV (33%) in rev-vdW-DF2, 0.48 eV (56%) in RPBE. Of 5 differences over 0.3 eV between those cases, r²SCAN+rVV10 had the right sign in 3, and was off by 0.45 eV (55%) on average. One reference was measured in supercritical CO₂, and one is our slope through two measured rates. No barrier of a metal precursor, or on a nitride, was checked. As a rough test of energies, one molecule's ligand exchanges in r²SCAN+rVV10 released this share of a whole cycle's measured heat, which includes the film's condensation: 72% for Al₂O₃. These checks, and any counts of repeated searches, are from calculations in our DFT code, another code. On our DFT code's structures for 81 cases, VASP's barriers and energies differed from that code's by a mean 0.016 eV in r²SCAN+rVV10 (1.4% of their mean size), by 0.009 eV or less in HSE06-D3(BJ) and RPBE (under 1%), and by 0.031 eV in rev-vdW-DF2 (3%). In the 38 quickest of 64 cases that were repeated whole, r²SCAN+rVV10's values differed by a median 0.013 eV (1%). But three of those searches ended with another path or site, and had values up to fourfold, or 1.5 eV, apart.", "In 97 random steps of this kind, searched with one potential, a second search with twice the tries found a path more than 0.1 eV lower, or one with no barrier, in 16, where barriers averaged 0.9 eV. Three slower ones hadn't ended, and neither search can find a mechanism that wasn't among its routes.", "In our DFT code, a finer k-mesh moved barriers and reaction energies by under 0.01 eV on average (under 1%), and by 0.17 eV at most.", "Energies are electronic ones, extrapolated to no smearing, with no zero-point, thermal or entropy terms and no spin–orbit coupling. They hold for this slab and coverage, and the slab's size wasn't varied for this case."], "reacting_bonds": {"site_and_mechanism": "at an OH bonded to one Si, with that group's own hydrogen", "bonds_to_form": ["H113–O121", "Ti119–O111"], "bonds_to_break": ["O111–H113"], "bonds_free_to_break_or_stay": ["Ti119–O121"]}, "outcome": "One saddle was found on the path. The path's largest rise is from the path's end to the products apart.", "values": [{"quantity": "barrier", "definition": "The energy of the saddle less that of the adsorbed complex. The path itself starts 0.09 eV above the latter, and no barrier between those two was calculated.", "eV": {"r²SCAN+rVV10": 0.29, "HSE06-D3(BJ)": 0.4, "rev-vdW-DF2": 0.3, "RPBE": 0.46, "ωB97M-V on a cluster": 0.28}, "agreement": "The slab's 3 methods with dispersion span 0.11 eV, or 38% of r²SCAN+rVV10's value.", "zero_point_term_to_add_eV": {"r²SCAN+rVV10": -0.11}}, {"quantity": "saddle's energy from the gas", "definition": "The energy of the saddle less that of the reactants apart. It's negative where the saddle lies below the gas's level.", "eV": {"r²SCAN+rVV10": -0.98, "HSE06-D3(BJ)": -0.84, "rev-vdW-DF2": -0.82, "RPBE": 0.6, "ωB97M-V on a cluster": -0.92}, "agreement": "The slab's 3 methods with dispersion agree on the sign, and span 0.16 eV, or 16% of r²SCAN+rVV10's value. RPBE, without dispersion, has the opposite sign to r²SCAN+rVV10."}, {"quantity": "reverse barrier", "definition": "The energy of the saddle less that of the path's end.", "eV": {"r²SCAN+rVV10": 0.42, "HSE06-D3(BJ)": 0.44, "rev-vdW-DF2": 0.37, "RPBE": 0.45, "ωB97M-V on a cluster": 0.53}, "agreement": "The slab's 3 methods with dispersion span 0.07 eV, or 17% of r²SCAN+rVV10's value.", "zero_point_term_to_add_eV": {"r²SCAN+rVV10": -0.12}}, {"quantity": "largest rise", "definition": "Each method's own largest rise from one state to a later one, between the reactants and the products, among the states that it calculated. In r²SCAN+rVV10 it's from the path's end to the products apart.", "eV": {"r²SCAN+rVV10": 0.8, "HSE06-D3(BJ)": 0.65, "rev-vdW-DF2": 0.68, "RPBE": 0.6, "ωB97M-V on a cluster": 0.75}, "agreement": "The slab's 3 methods with dispersion span 0.15 eV, or 19% of r²SCAN+rVV10's value.", "zero_point_term_to_add_eV": {"r²SCAN+rVV10": -0.07}}, {"quantity": "adsorption energy", "definition": "The energy of the adsorbed complex less that of the reactants apart. It's negative where the gas binds, before it reacts. Only places near the reacting sites were searched.", "eV": {"r²SCAN+rVV10": -1.27, "HSE06-D3(BJ)": -1.24, "rev-vdW-DF2": -1.13, "RPBE": 0.13, "ωB97M-V on a cluster": -1.19}, "agreement": "The slab's 3 methods with dispersion agree on the sign, and span 0.14 eV, or 11% of r²SCAN+rVV10's value. RPBE, without dispersion, has the opposite sign to r²SCAN+rVV10."}, {"quantity": "reaction energy", "definition": "The energy of the products apart less that of the reactants apart. It's negative where the step releases energy. The surface after was relaxed from this path's end, and may not be in its lowest form.", "eV": {"r²SCAN+rVV10": -0.6, "HSE06-D3(BJ)": -0.63, "rev-vdW-DF2": -0.52, "RPBE": 0.18, "ωB97M-V on a cluster": -0.69}, "agreement": "The slab's 3 methods with dispersion agree on the sign, and span 0.11 eV, or 18% of r²SCAN+rVV10's value. RPBE, without dispersion, has the opposite sign to r²SCAN+rVV10."}, {"quantity": "reaction energy to the lowest product found", "definition": "The same equation's energy, to the lowest product of a separate search over sites and conformers, which a learned potential proposed and DFT relaxed. No path to that product was calculated. This case's series take this value. Its route or site, before it relaxed: at an OH bonded to one Si, with that group's own hydrogen. In it O114 is bonded to Si110 and Ti119; Ti119 is bonded to O121, O131, O136, O114, O104 and O100. It's the lower of the two in r²SCAN+rVV10, but in RPBE the product of the plain reaction energy lies lower.", "eV": {"r²SCAN+rVV10": -0.87, "HSE06-D3(BJ)": -0.77, "rev-vdW-DF2": -0.68, "RPBE": 0.41}, "agreement": "The slab's 3 methods with dispersion agree on the sign, and span 0.19 eV, or 22% of r²SCAN+rVV10's value. RPBE, without dispersion, has the opposite sign to r²SCAN+rVV10."}, {"quantity": "reaction energy before anything leaves", "definition": "The energy of the path's end less that of the reactants apart.", "eV": {"r²SCAN+rVV10": -1.4, "HSE06-D3(BJ)": -1.28, "rev-vdW-DF2": -1.19, "RPBE": 0.14, "ωB97M-V on a cluster": -1.44}, "agreement": "The slab's 3 methods with dispersion agree on the sign, and span 0.21 eV, or 15% of r²SCAN+rVV10's value. RPBE, without dispersion, has the opposite sign to r²SCAN+rVV10."}, {"quantity": "desorption energy of what leaves", "definition": "The energy of the products apart less that of the path's end. It includes the surface's relaxation afterwards, and no barrier to it was searched for.", "eV": {"r²SCAN+rVV10": 0.8, "HSE06-D3(BJ)": 0.65, "rev-vdW-DF2": 0.68, "RPBE": 0.04, "ωB97M-V on a cluster": 0.75}, "agreement": "The slab's 3 methods with dispersion agree on the sign, and span 0.15 eV, or 19% of r²SCAN+rVV10's value. RPBE, without dispersion, has the same sign as r²SCAN+rVV10.", "zero_point_term_to_add_eV": {"r²SCAN+rVV10": -0.07}}], "rate_constants": {"about": "log₁₀ of rates in s⁻¹ over one saddle at one site, by harmonic transition-state theory. Each takes its method's energies, and r²SCAN+rVV10's quantum vibrations of the atoms that the zero-point terms cover, with those under 50 cm⁻¹ raised to that. The spread is that of the methods with dispersion. It isn't the whole error, since tunnelling, other paths, anharmonic motion and the other atoms' entropy are left out. None is given where a barrier is too low for the theory, or from a molecule that the method binds by under 3kT. They haven't been checked against measurements, and aren't rates of growth or etching.", "tables": [{"of": "From the adsorbed complex over the saddle. The molecule can desorb instead, so this doesn't rank gases by how readily they react. The products lie above this saddle, so the whole step can be far slower.", "rates": [{"celsius": 100, "log10_per_second": {"r²SCAN+rVV10": 10.3, "HSE06-D3(BJ)": 8.8, "rev-vdW-DF2": 10.1, "RPBE": null, "ωB97M-V on a cluster": 10.4}, "spread_in_decades": 1.6}, {"celsius": 200, "log10_per_second": {"r²SCAN+rVV10": 10.9, "HSE06-D3(BJ)": 9.7, "rev-vdW-DF2": 10.7, "RPBE": null, "ωB97M-V on a cluster": 11.0}, "spread_in_decades": 1.3}, {"celsius": 300, "log10_per_second": {"r²SCAN+rVV10": 11.2, "HSE06-D3(BJ)": 10.3, "rev-vdW-DF2": 11.1, "RPBE": null, "ωB97M-V on a cluster": 11.3}, "spread_in_decades": 1.0}, {"celsius": 400, "log10_per_second": {"r²SCAN+rVV10": 11.5, "HSE06-D3(BJ)": 10.7, "rev-vdW-DF2": 11.4, "RPBE": null, "ωB97M-V on a cluster": 11.6}, "spread_in_decades": 0.9}]}, {"of": "Backwards from the path's end over the saddle. The molecule can desorb instead, so this doesn't rank gases by how readily they react.", "rates": [{"celsius": 100, "log10_per_second": {"r²SCAN+rVV10": 8.2, "HSE06-D3(BJ)": 8.0, "rev-vdW-DF2": 8.9, "RPBE": null, "ωB97M-V on a cluster": 6.7}, "spread_in_decades": 2.2}, {"celsius": 200, "log10_per_second": {"r²SCAN+rVV10": 9.1, "HSE06-D3(BJ)": 8.9, "rev-vdW-DF2": 9.6, "RPBE": null, "ωB97M-V on a cluster": 7.9}, "spread_in_decades": 1.7}, {"celsius": 300, "log10_per_second": {"r²SCAN+rVV10": 9.6, "HSE06-D3(BJ)": 9.4, "rev-vdW-DF2": 10.1, "RPBE": null, "ωB97M-V on a cluster": 8.7}, "spread_in_decades": 1.4}, {"celsius": 400, "log10_per_second": {"r²SCAN+rVV10": 10.0, "HSE06-D3(BJ)": 9.9, "rev-vdW-DF2": 10.4, "RPBE": null, "ωB97M-V on a cluster": 9.2}, "spread_in_decades": 1.2}]}]}, "notes": ["HSE06-D3(BJ)'s exact exchange is on VASP's coarser grid (PRECFOCK = Fast). "], "states": {"about": "All of these are r²SCAN+rVV10's, unless a key names another method. An atom's number is its place in the cell, and a bonded neighbour is any atom within about 1.3 times the sum of the covalent radii, which at a saddle can be a mere contact. Energies count from the surface before the step, with any arriving gas far away. An imaginary wavenumber is from DFT's curvature along a direction that the optimiser's model gave, so its size is roughly a lower limit. Stiff vibrations are the harmonic ones above 1300 cm⁻¹, of the atoms around the reacting bonds alone. A slab's gap and edges are those of the whole thin slab at its k-points, surface states and underside included, so they aren't the material's own. Where a molecule has no bound empty level, its LUMO is a state of its box. The dipole is the whole cell's, and is positive where its positive end is on top. Bader's charges are from VASP's smooth valence density, in basins that critic2 found, and in tests lay up to 0.23 e from those of our DFT code (about 6% of Si's, and 10% of H's). ", "in_order": [{"state": "the surface before the step", "is": "a minimum", "lengths_Å": {"O111–H113": 0.97}, "stiff_vibrations_per_cm": [3554], "bonded_neighbours_Å": {"O111": "H113 0.97, Si110 1.64", "H113": "O111 0.97"}, "bader_charges_e": {"O111": -1.49, "H113": 0.68}, "gap_eV": {"r²SCAN+rVV10": 6.56, "HSE06-D3(BJ)": 7.65}, "band_edges_from_the_vacuum_eV": {"r²SCAN+rVV10": {"highest_filled": -7.95, "lowest_empty": -1.39}, "HSE06-D3(BJ)": {"highest_filled": -8.9, "lowest_empty": -1.25}}, "dipole_e_Å": 0.06}, {"state": "the arriving gas", "is": "a molecule of TiC₄H₁₂O₄", "lengths_Å": {"Ti119–O121": 1.8}, "stiff_vibrations_per_cm": [1464, 1478, 1483, 2979, 3046, 3051], "bonded_neighbours_Å": {"Ti119": "O131 1.80, O136 1.80, O121 1.80, O126 1.80", "O121": "C120 1.40, Ti119 1.80"}, "bader_charges_e": {"Ti119": 2.24, "O121": -1.16}, "homo_lumo_gap_eV": {"r²SCAN+rVV10": 4.83, "HSE06-D3(BJ)": 6.11}}, {"state": "the adsorbed complex", "is": "a minimum off the path, the lowest that was found with the gas whole, which may lie at another site", "energy_eV": -1.27, "lengths_Å": {"Ti119–O121": 1.83, "O126–H107": 1.61, "Ti119–O97": 2.82}, "stiff_vibrations_per_cm": [1451, 1474, 1481, 3002, 3077, 3101, 3384], "bonded_neighbours_Å": {"O97": "H101 0.98, Si73 1.62", "H107": "O103 1.00", "Ti119": "O136 1.77, O131 1.78, O121 1.83, O126 1.89", "O121": "C120 1.42, Ti119 1.83", "O126": "C125 1.43, Ti119 1.89"}, "bader_charges_e": {"O97": -1.53, "H107": 0.7, "Ti119": 2.24, "O121": -1.15, "O126": -1.18, "sum over the atoms from the gas": 0.09}, "gap_eV": {"r²SCAN+rVV10": 4.59, "HSE06-D3(BJ)": 5.9}, "dipole_e_Å": 0.19}, {"state": "the path's start", "is": "a minimum", "energy_eV": -1.18, "lengths_Å": {"H113–O121": 1.73, "Ti119–O111": 3.71, "O111–H113": 0.98, "Ti119–O121": 1.88}, "other_bonds_since_the_reactants": "O103–Ti119 formed"}, {"state": "the saddle", "is": "a saddle", "energy_eV": -0.98, "lengths_Å": {"H113–O121": 1.28, "Ti119–O111": 2.21, "O111–H113": 1.14, "Ti119–O121": 2.04}, "angles_deg": {"O111–H113–O121": 144, "Ti119–O121–H113": 77, "H113–O111–Ti119": 72, "O121–Ti119–O111": 66}, "imaginary_wavenumber_per_cm": 480, "stiff_vibrations_per_cm": [1467, 1481, 1485, 1742, 2989, 3059, 3073], "bonded_neighbours_Å": {"O111": "H113 1.14, Si110 1.61, Ti119 2.21", "H113": "O111 1.14", "Ti119": "O136 1.78, O131 1.79, O126 1.91, O121 2.04, O111 2.21, O103 2.33", "O121": "C120 1.42, Ti119 2.04"}, "bader_charges_e": {"O111": -1.49, "H113": 0.65, "Ti119": 2.28, "O121": -1.2}, "gap_eV": {"r²SCAN+rVV10": 4.33, "HSE06-D3(BJ)": 5.62}, "dipole_e_Å": -0.01, "other_bonds_since_the_reactants": "O103–Ti119 formed"}, {"state": "the path's end", "is": "a minimum", "energy_eV": -1.4, "lengths_Å": {"H113–O121": 0.97, "Ti119–O111": 1.9, "O111–H113": 2.15, "Ti119–O121": 2.24}, "stiff_vibrations_per_cm": [1345, 1459, 1482, 1493, 3027, 3106, 3153, 3692], "bonded_neighbours_Å": {"O111": "Si110 1.59, Ti119 1.90", "H113": "O121 0.97", "Ti119": "O131 1.81, O136 1.81, O126 1.88, O111 1.90, O121 2.24, O103 2.44", "O121": "H113 0.97, C120 1.44, Ti119 2.24"}, "bader_charges_e": {"O111": -1.46, "H113": 0.7, "Ti119": 2.29, "O121": -1.25}, "gap_eV": {"r²SCAN+rVV10": 4.34, "HSE06-D3(BJ)": 5.65}, "dipole_e_Å": 0.23, "other_bonds_since_the_reactants": "O103–Ti119 formed"}, {"state": "the surface after the step", "is": "a minimum", "lengths_Å": {"Ti119–O111": 1.83}, "bonded_neighbours_Å": {"O111": "Si110 1.61, Ti119 1.83", "Ti119": "O136 1.79, O131 1.80, O111 1.83, O126 1.86"}, "bader_charges_e": {"O111": -1.42, "Ti119": 2.26}, "gap_eV": {"r²SCAN+rVV10": 4.43, "HSE06-D3(BJ)": 5.75}, "band_edges_from_the_vacuum_eV": {"r²SCAN+rVV10": {"highest_filled": -6.99, "lowest_empty": -2.56}, "HSE06-D3(BJ)": {"highest_filled": -7.81, "lowest_empty": -2.06}}, "dipole_e_Å": -0.11}, {"state": "the leaving gas", "is": "a molecule of CH₄O", "lengths_Å": {"H113–O121": 0.96}, "stiff_vibrations_per_cm": [1367, 1466, 1488, 1501, 2985, 3040, 3108, 3800], "bonded_neighbours_Å": {"H113": "O121 0.96", "O121": "H113 0.96, C120 1.42"}, "bader_charges_e": {"H113": 0.6, "O121": -1.16}, "homo_lumo_gap_eV": {"r²SCAN+rVV10": 6.37, "HSE06-D3(BJ)": 7.05}}]}, "structures": {"about": "Positions in Å of the reacting groups and the atoms that hold them, with the vacuum along +z. The slab is periodic in its plane, so two bonded atoms may be printed a cell apart. The minima and saddles are r²SCAN+rVV10's.", "the path's start": "O103 4.91 11.66 14.26; Si110 0.23 11.46 15.18; O111 1.18 11.30 16.47; H113 2.13 11.11 16.35; Ti119 4.62 12.67 16.30; C120 3.92 10.18 17.65; O121 3.85 10.96 16.46; H122 4.96 10.03 17.96; H123 3.37 10.67 18.47; H124 3.46 9.20 17.46; C125 4.37 15.34 15.47; O126 3.80 14.04 15.29; H127 4.72 15.48 16.50; H128 3.61 16.11 15.26; H129 5.21 15.49 14.78; C130 2.90 13.74 18.41; O131 4.14 13.30 17.92; H132 2.45 14.47 17.72; H133 3.04 14.21 19.39; H134 2.20 12.90 18.51; C135 7.63 12.36 15.80; O136 6.40 12.79 16.34; H137 8.16 13.22 15.36; H138 7.48 11.61 15.02; H139 8.25 11.94 16.60", "the saddle": "O103 4.74 11.64 14.26; Si110 0.80 11.60 15.26; O111 2.19 11.78 16.07; H113 2.88 10.91 16.34; Ti119 4.22 12.59 16.32; C120 4.44 9.95 17.77; O121 4.09 10.57 16.55; H122 5.48 10.15 18.01; H123 3.81 10.32 18.59; H124 4.30 8.86 17.67; C125 4.46 15.29 15.43; O126 3.68 14.10 15.29; H127 4.70 15.48 16.48; H128 3.89 16.14 15.04; H129 5.39 15.21 14.86; C130 2.51 13.70 18.41; O131 3.73 13.17 17.95; H132 2.15 14.47 17.73; H133 2.67 14.14 19.40; H134 1.75 12.91 18.48; C135 7.26 12.40 15.99; O136 5.99 12.77 16.46; H137 7.71 13.23 15.44; H138 7.19 11.53 15.32; H139 7.90 12.14 16.84", "the path's end": "O103 4.79 11.63 14.26; Si110 0.94 11.65 15.30; O111 2.38 11.98 15.89; H113 3.36 10.34 16.88; Ti119 4.07 12.74 16.31; C120 4.90 10.23 18.14; O121 4.29 10.59 16.89; H122 5.93 10.57 18.10; H123 4.39 10.73 18.97; H124 4.87 9.14 18.27; C125 4.61 15.43 15.40; O126 3.75 14.30 15.30; H127 4.80 15.68 16.46; H128 4.14 16.29 14.91; H129 5.57 15.23 14.92; C130 2.34 13.79 18.36; O131 3.61 13.33 17.95; H132 2.06 14.69 17.79; H133 2.38 14.05 19.43; H134 1.57 13.03 18.20; C135 7.10 12.27 16.13; O136 5.87 12.81 16.50; H137 7.52 12.79 15.26; H138 7.01 11.20 15.86; H139 7.82 12.36 16.96"}, "run_times": ["search for the lowest product with the learned potential PET-MAD and D3(BJ), 5 runs (117 to 139 atoms): 488 to 685 s each on 16 vCPUs (AMD EPYC, Intel Xeon).", "first guesses at the step's saddles with the learned potential PET-MAD and D3(BJ), 5 runs (117 to 139 atoms): 446 to 600 s each on 16 vCPUs (AMD EPYC, Intel Xeon).", "relaxations with a learned potential, and not DFT, 6 runs (115 to 139 atoms): 32 to 78 s each on one shared H100.", "checks of the proposed structures with the learned potential PET-MAD and D3(BJ), 6 runs (117 to 139 atoms): 29 to 476 s each on 8 vCPUs (AMD EPYC, Intel Xeon).", "search for the step's paths with the learned potential PET-MAD and D3(BJ) (139 atoms): 5,022 s on 16 vCPUs (AMD EPYC).", "searches for saddles and their ends with a learned potential, and not DFT, 3 runs (139 atoms): 45 to 364 s each on one shared H100.", "single points of a molecule or a capped cluster in HSE06-D3(BJ), ωB97M-V, r²SCAN+rVV10, in a triple-zeta basis, in PySCF, 3 runs (6 to 21 atoms): 18 to 154 s each on 8 vCPUs (AMD EPYC).", "single points of a molecule or a capped cluster in HSE06-D3(BJ), ωB97M-V, r²SCAN+rVV10, in a triple-zeta basis, in PySCF, 4 runs (27 to 33 atoms): 169 to 455 s each on 16 vCPUs (AMD EPYC, Intel Xeon)."]}